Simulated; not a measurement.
{"formula": "MnI2", "space_group": "P-3m1", "property": "electronic permittivity and Born charges", "method": {"name": "HSE06 perturbation theory, with the ions held, on the structure from r²SCAN+U+rVV10 (U = 1.7 eV on Mn), in its magnetic order", "program": "dft", "known_error": "In our tests of HSE06 on 15 magnetic insulators, beside four in which it gave no value or didn't finish, the electronic permittivity was typically 6% from the measured one, and no crystal's mean error was much over 10%, except in two compounds of Eu, whose values were 20 and 51% too high, but no tested crystal was made of layers or chains."}, "notes": ["The indices and the reflectance, at normal incidence, hold well below the gap and above the vibrations, and the polarisability is by Clausius and Mossotti's relation. A single permittivity is a mean over directions, and the single index and the reflectance follow from the mean electronic permittivity. The principal indices are listed lowest first, and the birefringence is their spread.", "Tensors have x along a and y in the plane of a and b, and a Born tensor is that of the atom at its site's listed position, with a row for each direction of the field.", "The structure's stability wasn't tested in HSE06.", "The values leave out spin–orbit coupling.", "The remaining notes are on the crystal's structure and ground state.", "In our tests on five chlorides and bromides, the gap in r²SCAN with a U was up to 1.5 eV too narrow.", "With spin–orbit coupling a gap in r²SCAN+U+rVV10 is usually too narrow, so it needn't be nearer the real one than the gap without.", "r²SCAN+U+rVV10 can choose the wrong magnetic order, or give one to a crystal that really has none."], "caution": "Some of these results are doubtful; see the notes after them.", "values": {"electronic_permittivity": 4.52, "refractive_index": 2.13, "principal_refractive_indices": [2.0, 2.185, 2.185], "birefringence": 0.185, "reflectance_below_the_gap": 0.13, "electronic_polarisability_Å3_per_formula_unit": 13.1, "electronic_permittivity_tensor": [[4.77, 0, 0], [0, 4.77, 0], [0, 0, 4.0]], "born_charges_e": [{"site": "Mn", "mean": 2.33, "tensor": [[2.73, 0, 0], [0, 2.73, 0], [0, 0, 1.52]]}, {"site": "I", "mean": -1.16, "tensor": [[-1.36, 0, 0], [0, -1.36, 0], [0, 0, -0.76]]}]}, "structure": {"cell": {"a": 4.144, "c": 6.843}, "sites": [["Mn", "1a", 0, 0, 0], ["I", "2d", "1/3", "2/3", 0.2438]], "relaxed_in": "r²SCAN+U+rVV10 (U = 1.7 eV on Mn)", "starting_structure": "a calculated one from the Materials Project"}, "ground_state": {"method": "r²SCAN+U+rVV10", "program": "dft", "energy_above_hull_meV_per_atom": 0, "magnetic_order": "antiferromagnetic"}, "notes_on_the_results": {"notes": ["Those differ slightly, which adds to the error of any difference between the runs, and can by itself fail a check.", "The field's k-mesh was a little too coarse. So HSE06's response is corrected by half of the change that PBEsol+U shows from that mesh to a converged one, since HSE06's electronic permittivity changed by about that share in our tests. Uncorrected, the mean electronic permittivity is 4.48."]}, "run_times": {"this_property": ["HSE06 single point (6 atoms, 36 k-points, spin-polarised): 27 s on 16 vCPUs (Intel Xeon).", "HSE06 DFPT permittivity and Born charges with their ground state (6 atoms, 36 k-points, spin-polarised): 6.6 min on 32 vCPUs (AMD EPYC).", "PBEsol+U single point, 2 runs (6 atoms, spin-polarised): 8 s (72 k-points) and 8 s (225 k-points) on 4 vCPUs.", "PBEsol+U single point with band energies, 2 runs (6 atoms, 225 k-points, spin-polarised): 10 s (bands at 20 k-points) and 17 s (bands at 60 k-points) on 4 vCPUs (Intel Xeon).", "PBEsol+U DFPT permittivity and Born charges with their ground state (6 atoms, 36 k-points, spin-polarised): 59 s on 4 vCPUs (Intel Xeon).", "PBEsol+U DFPT permittivity and Born charges with their ground state (6 atoms, 98 k-points, further k-points of its own for the field's response, spin-polarised): 31 s on 16 vCPUs (Intel Xeon).", "Together these used 3.9 vCPU-hours."]}}